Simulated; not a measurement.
{"fragment": "RuHCl3", "formula": "RuHCl3", "face": "RuAl(100)", "about": "Part of a network of reactions for the thermal atomic layer deposition of RuAl on itself. The slab was cut from the crystal at rev-vdW-DF2's lattice (a = 2.993 Å), and is 8.8 Å thick, with its lowest 57% of atoms held and Al outermost. In rev-vdW-DF2 it had the lowest surface energy of 8 endings of 5 low-index faces that aren't polar, each in its smallest cell, at chemical potentials midway between those of the film's equilibria with its two neighbouring solids. In rev-vdW-DF2's tests of this slab with Cl, CO and an adatom, a finer k-mesh than the energies' moved an energy of adsorption by up to 0.02 eV (0.9%), a wider cell (where the site was the same) by 0.02 eV (0.9%), and more held layers by 0.02 eV (1.2%), where the percentages are of those energies' mean size.", "method": "Plane-wave PAW DFT. rev-vdW-DF2 made the structures and vibrations, from starts that learned potentials proposed, and r²SCAN+rVV10, optB88-vdW and RPBE are single points on those structures. optB88-vdW is close kin to rev-vdW-DF2, so their agreement shows little, and RPBE has no dispersion, so it binds large fragments too weakly. A star marks what is adsorbed. Each fragment is alone in its cell on a clean face, where a film that grows is crowded and rough. Energies are electronic, with no zero-point energy unless they say so. The slab is Al48Ru36, with its lowest 48 atoms held, in a cell of 1.07 nm² by 25 Å, with a dipole correction. Its k-mesh is 2×2 shifted for structures and 3×3 for energies, which are extrapolated from a Gaussian smearing of 0.2 eV. Each energy had a search for lower electronic states. rev-vdW-DF2's also tested for a magnet, and the other methods have spin only where it found one. Free molecules and solids were relaxed in rev-vdW-DF2 too, in cells and meshes of their own, and each method has one cutoff for them and the slab. Atoms count as bonded within 1.22 times the sum of their covalent radii plus 0.1 Å, and hollows of different stacking aren't told apart. Wavenumbers are with the slab held still, so by the reduced mass the stretch of a bond to one of its atoms is too low, by up to about half where that atom is much the lighter.", "search": "The learned potential PET-MAD relaxed 112 starts, which were made by docking it at random sites. It then tried 64 changes to the lowest. Another learned potential relaxed 144 more starts. DFT relaxed 2 of the proposed structures.", "known_errors": ["Against 9 binding energies of H, O and small molecules on Ru, Rh and Ir, derived from measurements, the mean absolute error was 0.33 eV (29% of the mean size) in rev-vdW-DF2, 0.49 (43%) in r²SCAN+rVV10, 0.33 (29%) in optB88-vdW and 0.29 (25%) in RPBE. In rev-vdW-DF2, all of them were too strong. RPBE's error is mostly that of NH₃ and two alkanes, which it binds too weakly or not at all. In rev-vdW-DF2, 7 differences between them of over 0.2 eV (0.61 on average) were 25% off, and 100% had the right sign. So rev-vdW-DF2 missed our pass mark (0.2 eV and 25%, with differences under 50% off and 85% right in sign). Trends between faces are barely tested. No measured case had a halogen, a precursor or a large ligand, or was on Mo or a compound.", "In all 26 whole reactions that were checked against tabulated enthalpies (of metal halides, carbonyls and RuO₄), all four methods put the way from the gaseous precursor to the film too far uphill, by a mean 1.6 to 1.9 eV a molecule (47% to 57% of the mean size). Their spread doesn't show this error, and how it's shared among the steps is unknown.", "A random 75 early fragments were searched again, about three times as hard and from another seed. In rev-vdW-DF2 that found a state over 0.1 eV lower (3% of a mean formation energy) in 6 of them, by at most 0.8 eV. The larger ones among them had had about 50 to 65 starts on PET-MAD, where later ones have 112."], "first_starts_that_became_something_else_on_PET-MAD": {"RuHCl2* + Cl*": 11, "RuHCl* + 2 Cl*": 5}, "formation_energy_eV": {"reaction": "Ru(solid) + 3 HCl(g) → RuHCl3* + H2(g)", "rev-vdW-DF2": -4.19, "r²SCAN+rVV10": -4.46, "optB88-vdW": -4.51, "RPBE": -3.38, "range": "1.13 eV, 27% of their mean size (0.32 eV without RPBE)", "signs": "agree"}, "in_rev-vdW-DF2": {"bonded": "Ru to 4 Al; Cl to 1 Al (×3); H to 1 Al", "bonds_to_the_slab_Å": {"Ru1–Al(s)": [2.52, 2.77, 2.78, 2.95], "Cl2–Al(s)": [2.27], "Cl3–Al(s)": [2.3], "Cl4–Al(s)": [2.29], "H5–Al(s)": [1.83]}, "own_bonds_Å": {"Ru1–Cl2": 2.5, "Ru1–Cl3": 2.41, "Ru1–Cl4": 2.41, "Ru1–H5": 1.65}, "bader_charge_e": -2.69, "bader_charges_e": {"Ru1": -0.05, "Cl2": -0.76, "Cl3": -0.72, "Cl4": -0.72, "H5": -0.44}, "work_function_eV": {"clean": 3.36, "with_it": 4.46}, "largest_move_of_a_slab_atom_Å": 0.17, "structure_Å": "Ru1 0.00 0.00 1.92; Cl2 0.48 -2.39 2.44; Cl3 -2.31 -0.47 2.42; Cl4 2.31 0.45 2.41; H5 -0.32 1.62 1.99; Al(s) 0.48 -2.33 0.17; Al(s) -0.35 1.78 0.16; Al(s) 2.13 0.17 0.14; Al(s) -2.02 -0.66 0.14"}, "run_times": ["a search for a fragment's poses with the learned potential PET-MAD (89 atoms): 409 s on 16 vCPUs (AMD EPYC).", "relaxations with a learned potential, and not DFT (89 atoms): 19 s on one shared H100.", "rev-vdW-DF2 relaxation of a slab, 3 runs (84 to 89 atoms): 28 to 227 s each on 16 vCPUs (AMD EPYC).", "rev-vdW-DF2 single point on a slab, with a search for lower electronic states, 3 runs (84 to 89 atoms): 19 to 326 s each on 16 vCPUs (AMD EPYC).", "r²SCAN+rVV10 single point on a slab, with a search for lower electronic states, 2 runs (84 to 89 atoms): 89 to 135 s each on 16 vCPUs (AMD EPYC).", "optB88-vdW single point on a slab, with a search for lower electronic states, 2 runs (84 to 89 atoms): 42 to 70 s each on 16 vCPUs (AMD EPYC).", "RPBE single point on a slab, with a search for lower electronic states, 2 runs (84 to 89 atoms): 21 to 41 s each on 16 vCPUs (AMD EPYC).", "rev-vdW-DF2 force constants of an adsorbate by finite differences in the DFT code (89 atoms): 401 s on 16 vCPUs (AMD EPYC)."]}